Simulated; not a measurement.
{"material": "amorphous SiO₂/largely crystalline HfO₂ with an oxide layer of 75% U and 25% B", "family": "dipole layers between amorphous silica and largely crystalline hafnia", "design": {"dopant": "U", "codopant": "B", "share": 25}, "added_cations_1e14_per_cm2": {"B": 1.81, "U": 5.44}, "method": "Learned potentials made this structure. NEP89 quenched the two films, and PET-MAD relaxed them, and then, with every mass set to 25 u, melted the middle of the stack at 5000 K, held it at 3200 K for 4.5 ps, cooled it to 1400 K in 9 ps and then to 100 K, and relaxed it. r²SCAN at 500 eV (PAW, Γ point, dipole correction) then relaxed it for up to 12 steps, towards 0.12 eV/Å. Atoms tagged 0 stayed where the potentials put them, and those tagged 2 moved as one body. The undoped stacks' and crystalline oxides' values were calculated beforehand in the DFT code, with the same PAW files. A threshold shift is the vacuum step of a blank, which is the same stack with a layer of HfO₂, less this stack's.", "check_against_measurements": "This method missed its check: for six elements, differences between mean shifts were 0.32 V off, where 0.25 was allowed and predicting no change gives 0.44. That supports a large change's direction, and not its size. The other quantities are unchecked. No measured shift was compared for B. No measured shift was compared for U.", "limits": "There is no silicon channel, gate metal or fixed charge, and the layer was put at the interface by hand. The potentials have no explicit long-range electrostatics. PET-MAD's energies favour large dipoles more than r²SCAN's do, so it probably exaggerates differences between layers. The slab's free faces can set its gap. The melt's height is fixed by an assumed volume for each oxide, which the added thickness mostly repeats.", "note": "This is one small glass. Its step scatters from glass to glass by 0.6 to 1.2 V, depending on the layer, so only the mean of many is a prediction. A state's shares are as the DFT code divides it among the atoms, and another division would give other shares.", "zero_of_the_shifts": "The blank only adds HfO₂ to HfO₂, which should shift nothing, yet its vacuum step lies 0.26 ± 0.05 V from that of the stack with no layer, for an unknown cause. So the zero of these shifts is unsure by about that much, and those from the blank were mostly more negative than the measured ones.", "threshold_shift_of_all_cells_V": {"mean": -0.336, "standard_error": 0.064, "cells": 117, "mean_from_the_stack_with_no_layer": -0.076}, "r2SCAN": {"vacuum_step_hafnia_less_silica_eV": -2.598, "slab_gap_eV": 1.793, "highest_filled_state_shares": {"O": 0.82, "Si": 0.01, "Hf": 0.01, "U": 0.15, "B": 0.01}, "lowest_empty_state_shares": {"O": 0.12, "Si": 0.0, "Hf": 0.0, "U": 0.88, "B": 0.0}, "threshold_shift_V": 1.571, "largest_force_left_eV_per_angstrom": 0.066, "dopants": {"B": {"effective_coordination_number": 2.5, "oxygen_bond_angstrom": 1.319, "share_of_its_oxygens_on_Si": 0.2, "share_of_its_oxygens_on_Hf": 0.4}, "U": {"effective_coordination_number": 5.06, "oxygen_bond_angstrom": 2.06, "share_of_its_oxygens_on_Si": 0.1, "share_of_its_oxygens_on_Hf": 0.55}}, "Si_O_Si_bridges": 45, "oxygens_on_one_Si": 6, "O_O_bonds": 0}, "structure_from_the_learned_potentials": {"cell_angstrom": [10.5, 10.5, 30.0], "elements": "O Si O Si O O O O O O Si O Si O O O O Si O Si O O O Si O O Si O O O O Si Si Si O O Si O Si O O O O O O O Si Si Si O Si O Si Si O Si O O O O Si O Si Si O O O O O O Si O O Hf O O O O O O O Hf O O Hf O O Hf Hf Hf Hf O O O O O Hf O O O O O Hf O Hf Hf Hf O Hf O Hf Hf O O O Hf O Hf Hf O O O O Hf O O O O O O Hf O O Hf O O Hf O O Hf Hf O O O O U O O U O O U U O B U O B O U O O O O O O O O O O O O O", "tags": "10001100010110110101101110011001111100011100111000100111100001000000010011211212221112221112221121211221212112211211211221221222211222112112221111111111111111111111111111111", "positions_angstrom": [[0.923, 3.476, 10.012], [8.499, 0.38, 6.367], [6.005, 5.307, 7.959], [9.253, 5.872, 6.902], [3.328, 2.944, 14.607], [7.071, 3.516, 9.696], [2.183, 1.842, 8.147], [8.112, 10.235, 7.81], [0.698, 2.908, 6.227], [6.283, 8.894, 9.182], [9.8, 2.844, 7.074], [10.019, 5.649, 10.296], [0.98, 2.058, 9.244], [5.594, 0.103, 7.34], [10.107, 4.903, 19.137], [1.056, 4.644, 12.262], [1.512, 9.627, 7.816], [6.651, 8.197, 10.611], [10.091, 1.973, 8.411], [9.432, 7.027, 9.74], [4.711, 4.51, 9.959], [7.318, 10.379, 5.355], [6.834, 0.847, 9.766], [5.168, 5.388, 11.301], [9.107, 0.174, 11.222], [7.854, 5.862, 6.069], [1.434, 7.113, 6.052], [1.04, 9.461, 11.864], [2.671, 8.409, 9.813], [1.994, 0.681, 5.787], [9.397, 4.352, 7.44], [1.444, 8.238, 10.904], [0.198, 0.316, 11.586], [0.001, 4.322, 11.06], [8.576, 3.432, 14.532], [6.792, 9.522, 11.628], [5.011, 2.874, 6.152], [5.503, 6.865, 5.852], [4.252, 7.87, 5.859], [8.11, 7.489, 10.533], [5.627, 1.316, 15.327], [0.323, 4.349, 16.58], [9.069, 6.907, 8.165], [4.816, 9.271, 5.144], [0.128, 8.07, 9.968], [3.814, 5.342, 12.187], [2.165, 9.441, 16.345], [2.5, 8.381, 8.208], [2.096, 2.129, 6.543], [8.59, 2.023, 6.344], [2.275, 5.672, 12.629], [5.71, 4.23, 5.571], [5.738, 3.947, 8.835], [7.459, 3.421, 11.297], [7.209, 1.914, 11.937], [7.5, 0.469, 11.224], [9.076, 3.64, 11.485], [1.685, 7.072, 7.672], [0.053, 6.23, 5.934], [9.991, 10.393, 6.061], [1.025, 9.971, 6.286], [5.377, 3.783, 17.175], [6.66, 10.376, 8.522], [6.28, 5.552, 6.358], [3.852, 8.416, 7.326], [5.303, 1.534, 5.27], [3.381, 3.003, 6.118], [5.571, 2.79, 7.696], [1.128, 8.597, 5.458], [1.015, 0.898, 10.321], [5.718, 0.02, 5.717], [2.946, 6.941, 5.367], [4.376, 6.47, 17.571], [1.369, 9.312, 19.192], [6.424, 9.237, 23.037], [9.98, 10.16, 19.395], [2.785, 0.262, 19.246], [6.421, 3.99, 23.038], [0.965, 2.487, 20.305], [8.174, 3.664, 24.849], [8.173, 8.915, 24.85], [4.671, 5.104, 23.332], [5.174, 7.208, 15.02], [3.447, 3.037, 19.615], [8.104, 9.106, 19.513], [9.922, 9.238, 23.033], [1.18, 1.222, 24.796], [8.172, 10.353, 23.323], [9.965, 1.178, 20.71], [2.788, 1.511, 20.729], [7.854, 3.763, 18.902], [9.925, 1.264, 22.842], [4.674, 1.222, 24.796], [2.92, 3.991, 23.039], [7.404, 2.234, 17.538], [8.357, 0.71, 15.656], [4.674, 10.352, 23.324], [4.687, 0.456, 21.048], [1.171, 3.662, 24.857], [5.396, 9.387, 17.165], [1.893, 2.181, 17.546], [6.423, 6.514, 22.847], [2.922, 7.768, 24.428], [8.168, 5.215, 21.156], [2.922, 2.515, 24.424], [6.591, 6.572, 20.736], [9.923, 2.518, 24.424], [3.397, 8.371, 20.137], [4.578, 9.585, 19.03], [1.168, 8.915, 24.85], [1.172, 5.102, 23.331], [9.86, 6.402, 20.629], [9.845, 2.495, 17.971], [2.925, 1.268, 22.836], [8.139, 0.026, 21.201], [2.702, 6.622, 20.777], [4.668, 3.662, 24.852], [9.808, 6.158, 17.18], [9.359, 9.278, 15.825], [9.926, 3.987, 23.037], [8.166, 1.225, 24.794], [1.099, 5.403, 21.322], [1.179, 6.474, 24.8], [1.171, 10.354, 23.323], [8.354, 4.704, 17.134], [2.927, 6.518, 22.844], [2.921, 9.242, 23.042], [9.922, 6.514, 22.847], [8.174, 6.474, 24.802], [8.432, 2.442, 20.387], [6.557, 1.411, 20.703], [6.421, 1.264, 22.838], [4.674, 8.912, 24.85], [6.424, 7.766, 24.428], [2.896, 8.89, 17.725], [6.058, 3.096, 19.799], [9.923, 7.77, 24.426], [4.667, 5.692, 21.034], [2.656, 5.375, 19.253], [6.421, 2.517, 24.422], [8.174, 5.104, 23.329], [4.673, 6.471, 24.806], [3.015, 4.357, 17.015], [2.733, 0.293, 15.727], [4.538, 1.251, 17.635], [9.227, 2.848, 16.093], [9.419, 7.339, 15.703], [1.36, 6.546, 17.168], [4.606, 4.583, 18.693], [0.292, 1.755, 15.174], [6.452, 4.562, 11.94], [6.657, 0.375, 16.743], [3.769, 2.139, 16.132], [2.336, 5.785, 14.26], [0.214, 0.871, 14.136], [1.244, 3.729, 18.39], [8.154, 9.484, 17.509], [6.138, 8.021, 15.081], [0.939, 7.736, 20.339], [3.079, 6.444, 16.067], [9.254, 7.346, 18.766], [0.377, 1.313, 12.845], [7.103, 8.857, 15.1], [6.535, 0.156, 19.153], [5.622, 6.97, 11.027], [2.4, 8.241, 15.283], [1.236, 0.057, 21.228], [10.412, 10.053, 14.358], [1.859, 7.045, 11.885], [6.132, 8.244, 19.708], [8.301, 7.763, 21.039], [6.619, 5.458, 19.052], [0.632, 9.481, 17.02]]}, "structure_after_r2SCAN": {"cell_angstrom": [10.5, 10.5, 30.0], "elements": "O Si O Si O O O O O O Si O Si O O O O Si O Si O O O Si O O Si O O O O Si Si Si O O Si O Si O O O O O O O Si Si Si O Si O Si Si O Si O O O O Si O Si Si O O O O O O Si O O Hf O O O O O O O Hf O O Hf O O Hf Hf Hf Hf O O O O O Hf O O O O O Hf O Hf Hf Hf O Hf O Hf Hf O O O Hf O Hf Hf O O O O Hf O O O O O O Hf O O Hf O O Hf O O Hf Hf O O O O U O O U O O U U O B U O B O U O O O O O O O O O O O O O", "tags": "10001100010110110101101110011001111100011100111000100111100001000000010011211212221112221112221121211221212112211211211221221222211222112112221111111111111111111111111111111", "positions_angstrom": [[0.906, 3.452, 10.032], [8.499, 0.38, 6.367], [6.005, 5.307, 7.959], [9.253, 5.872, 6.902], [2.593, 3.14, 14.433], [7.061, 3.517, 9.71], [2.183, 1.842, 8.147], [8.112, 10.235, 7.81], [0.698, 2.908, 6.227], [6.29, 8.894, 9.188], [9.8, 2.844, 7.074], [10.021, 5.648, 10.272], [0.98, 2.049, 9.235], [5.594, 0.103, 7.34], [9.367, 5.192, 19.017], [1.029, 4.674, 12.249], [1.512, 9.627, 7.816], [6.648, 8.193, 10.612], [10.091, 1.973, 8.411], [9.423, 7.029, 9.735], [4.694, 4.52, 9.952], [7.318, 10.379, 5.355], [6.812, 0.856, 9.762], [5.141, 5.393, 11.291], [9.091, 0.18, 11.183], [7.854, 5.862, 6.069], [1.434, 7.113, 6.052], [1.009, 9.481, 11.892], [2.656, 8.44, 9.817], [1.994, 0.681, 5.787], [9.397, 4.352, 7.44], [1.422, 8.279, 10.894], [0.176, 0.328, 11.549], [-0.021, 4.324, 11.045], [7.903, 3.79, 14.353], [6.795, 9.521, 11.631], [5.011, 2.874, 6.152], [5.503, 6.865, 5.852], [4.252, 7.87, 5.859], [8.098, 7.468, 10.54], [4.914, 1.582, 15.167], [-0.316, 4.68, 16.455], [9.069, 6.907, 8.165], [4.816, 9.271, 5.144], [0.101, 8.094, 9.98], [3.785, 5.357, 12.202], [1.455, 9.709, 16.16], [2.5, 8.381, 8.208], [2.096, 2.129, 6.543], [8.59, 2.023, 6.344], [2.238, 5.706, 12.59], [5.71, 4.23, 5.571], [5.738, 3.947, 8.835], [7.437, 3.425, 11.308], [7.205, 1.909, 11.947], [7.486, 0.472, 11.203], [9.052, 3.665, 11.503], [1.685, 7.072, 7.672], [0.053, 6.23, 5.934], [9.991, 10.393, 6.061], [1.025, 9.971, 6.286], [4.783, 4.137, 17.123], [6.66, 10.376, 8.522], [6.28, 5.552, 6.358], [3.852, 8.416, 7.326], [5.303, 1.534, 5.27], [3.381, 3.003, 6.118], [5.571, 2.79, 7.696], [1.128, 8.597, 5.458], [1.02, 0.865, 10.291], [5.718, 0.02, 5.717], [2.946, 6.941, 5.367], [3.725, 6.769, 17.585], [0.701, 9.551, 19.021], [5.728, 9.553, 22.923], [9.312, 10.424, 19.29], [2.091, 0.518, 19.08], [5.725, 4.306, 22.924], [0.279, 2.737, 20.124], [7.478, 3.98, 24.735], [7.478, 9.231, 24.736], [3.976, 5.42, 23.218], [4.509, 7.572, 15.057], [2.753, 3.287, 19.505], [7.426, 9.408, 19.366], [9.226, 9.554, 22.92], [0.484, 1.538, 24.683], [7.476, 10.669, 23.21], [9.282, 1.446, 20.59], [2.105, 1.743, 20.592], [7.221, 4.06, 18.728], [9.23, 1.58, 22.729], [3.978, 1.538, 24.682], [2.224, 4.307, 22.925], [6.76, 2.547, 17.36], [7.72, 1.026, 15.468], [3.978, 10.668, 23.211], [4.0, 0.743, 20.915], [0.475, 3.978, 24.743], [4.76, 9.696, 17.015], [1.215, 2.509, 17.404], [5.727, 6.83, 22.733], [2.226, 8.084, 24.314], [7.486, 5.532, 21.075], [2.226, 2.831, 24.31], [5.912, 6.883, 20.621], [9.227, 2.834, 24.311], [2.67, 8.641, 19.936], [3.91, 9.85, 18.863], [0.472, 9.231, 24.737], [0.477, 5.418, 23.217], [9.164, 6.699, 20.517], [9.18, 2.826, 17.814], [2.229, 1.584, 22.722], [7.45, 0.323, 21.08], [1.992, 6.91, 20.656], [3.972, 3.978, 24.738], [9.122, 6.484, 17.059], [8.697, 9.58, 15.649], [9.23, 4.303, 22.924], [7.47, 1.541, 24.68], [0.391, 5.697, 21.206], [0.483, 6.79, 24.686], [0.476, 10.67, 23.209], [7.688, 5.021, 16.951], [2.231, 6.834, 22.73], [2.225, 9.558, 22.928], [9.226, 6.83, 22.733], [7.479, 6.79, 24.688], [7.76, 2.706, 20.203], [5.884, 1.696, 20.572], [5.725, 1.58, 22.724], [3.978, 9.228, 24.736], [5.728, 8.082, 24.315], [2.248, 9.145, 17.508], [5.402, 3.385, 19.662], [9.227, 8.086, 24.312], [3.979, 5.992, 20.896], [1.944, 5.633, 19.161], [5.725, 2.833, 24.308], [7.479, 5.42, 23.215], [3.977, 6.787, 24.692], [2.406, 4.685, 16.882], [2.012, 0.566, 15.562], [3.876, 1.579, 17.48], [8.592, 3.182, 15.883], [8.765, 7.64, 15.568], [0.681, 6.877, 17.129], [3.958, 4.838, 18.64], [-0.373, 2.107, 14.929], [6.405, 4.552, 11.945], [6.023, 0.699, 16.58], [3.08, 2.412, 15.967], [2.211, 5.923, 14.227], [-0.222, 1.121, 13.99], [0.54, 4.024, 18.281], [7.524, 9.818, 17.356], [5.486, 8.364, 15.043], [0.244, 8.024, 20.231], [2.445, 6.778, 16.063], [8.567, 7.655, 18.64], [0.316, 1.397, 12.766], [6.473, 9.174, 14.971], [5.864, 0.457, 19.014], [5.608, 6.972, 11.037], [1.641, 8.454, 15.136], [0.555, 0.351, 21.119], [9.834, 10.345, 14.243], [1.847, 7.078, 11.858], [5.44, 8.546, 19.578], [7.614, 8.078, 20.903], [5.986, 5.756, 18.966], [-0.049, 9.763, 16.889]]}, "run_times": ["melt and quench of 2 cells with the learned potential PET-MAD, 64 runs (173 atoms): 2,401 to 6,276 s each on 4 vCPUs (AMD EPYC, Intel Xeon).", "r²SCAN relaxation, 126 runs (173 atoms): 574 to 7,458 s each on 16 vCPUs (AMD EPYC, Intel Xeon).", "HSE06 single point, 4 runs (173 atoms): 693 to 2,666 s each on 16 vCPUs (AMD EPYC, Intel Xeon)."]}